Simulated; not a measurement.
{"step": "CH3NH2* → CH3* + NH2*", "face": "θ-CuAl₂(001)", "about": "Part of a network of reactions for the thermal atomic layer deposition of CuAl2 on itself. The slab was cut from the crystal at rev-vdW-DF2's lattice (a = 6.044, c = 4.870 Å), and is 7.1 Å thick, with its lowest 55% of atoms held and Al outermost. In rev-vdW-DF2 it had the lowest surface energy of 29 endings of 9 low-index faces that aren't polar, each in its smallest cell, at chemical potentials midway between those of the film's equilibria with its two neighbouring solids. In rev-vdW-DF2's tests of this slab with Cl, CO and an adatom, a finer k-mesh than the energies' moved an energy of adsorption by up to 0.07 eV (5.8%), a wider cell (where the site was the same) by 0.02 eV (1.8%), and more held layers by 0.10 eV (8.0%), where the percentages are of those energies' mean size. The film is taken to be this form of the crystal, though it may grow in another, or be amorphous.", "method": "Plane-wave PAW DFT in our DFT code. rev-vdW-DF2 made the structures and vibrations, from starts that learned potentials proposed, and r²SCAN+rVV10, optB88-vdW and RPBE are single points on those structures. optB88-vdW is close kin to rev-vdW-DF2, so their agreement shows little, and RPBE has no dispersion, so it binds large fragments too weakly. A star marks what is adsorbed. Each fragment is alone in its cell on a clean face, where a film that grows is crowded and rough. Energies are electronic, with no zero-point energy unless they say so. The slab is Al64Cu24, with its lowest 48 atoms held, in a cell of 1.46 nm² by 25 Å, with a dipole correction. Its k-mesh is 3×3 for structures and 3×3 for energies, which are extrapolated from a Gaussian smearing of 0.2 eV. Each energy had a search for lower electronic states. rev-vdW-DF2's also tested for a magnet, and the other methods have spin only where it found one. Wavenumbers are with the slab held still, so by the reduced mass the stretch of a bond to one of its atoms is too low, by up to about half where that atom is much the lighter. Reactants and products are each at their lowest found, and apart, from runs that aren't among those timed here. Free molecules and solids were relaxed in rev-vdW-DF2 too, in cells and meshes of their own, and each method has one cutoff for them and the slab. Atoms count as bonded within 1.22 times the sum of their covalent radii plus 0.1 Å, and hollows of different stacking aren't told apart.", "search": "The learned potential PET-MAD began 18 scans and 40 guesses with the bonds half made, and refined the lowest, which it also tried at 24 other places. Another learned potential climbed from 32 copies of the lowest tops. DFT tried 4 of the lowest paths, and a lower one may exist. Moves between sites and conformers are taken to be faster than the step. One calculator jumped between all these structures, which is the likely cause of any warning on its trajectory's energy.", "known_errors": ["Against 15 barriers of small molecules on Ru, Rh, Ir and NiAl, derived from measurements (three are those of functionals that match molecular beams, one of them RPBE), the mean absolute error was 0.41 eV (46% of the mean size) in rev-vdW-DF2, 0.50 (55%) in r²SCAN+rVV10, 0.35 (39%) in optB88-vdW and 0.16 (18%) in RPBE. On average rev-vdW-DF2 put the 7 from the gas 0.56 eV (77%) too low, the 5 splittings on the surface 0.29 eV (31%) too low and the 3 recombinations 0.28 eV (22%) too high. In rev-vdW-DF2, 29 differences between them of over 0.2 eV (0.87 on average) were 58% off, and 86% had the right sign. So rev-vdW-DF2 missed our pass mark (0.2 eV and 25%, with differences under 50% off and 85% right in sign). RPBE met it. Trends between faces are barely tested. No measured case had a halogen, a precursor or a large ligand, or was on Mo or a silicide.", "A random 162 steps were searched again on PET-MAD alone, about three times as hard and from another seed. In rev-vdW-DF2 its top was over 0.1 eV lower (about 14% of a typical barrier) in 24, and that much higher in 11. Only 10 of the lower ones were converged saddles that lead to the products, and those were at most 0.5 eV lower.", "As a test of the program alone, VASP made r²SCAN+rVV10 single points on the same structures for 1099 steps of smaller fragments without spin. Its barriers differed from our DFT code's by a mean 0.004 eV (0.6% of their mean size), and by at most 0.03."], "outcome": "The top is a saddle that was converged on DFT's forces, with a negative curvature along its mode. DFT relaxations from its two sides gave the structures before and after it. Those could stop at 0.05 eV/Å, so either may be a shelf and no true minimum.", "top_above_the_reactants_eV": {"rev-vdW-DF2": 1.96, "r²SCAN+rVV10": 2.13, "optB88-vdW": 1.9, "RPBE": 2.0, "range": "0.23 eV, 12% of their mean size (0.23 eV without RPBE)"}, "top_above_the_free_molecule_eV": {"rev-vdW-DF2": 0.84, "r²SCAN+rVV10": 0.9, "optB88-vdW": 0.76, "RPBE": 1.37, "range": "0.61 eV, 63% of their mean size (0.14 eV without RPBE)", "signs": "agree"}, "reaction_energy_eV": {"rev-vdW-DF2": -0.98, "r²SCAN+rVV10": -1.18, "optB88-vdW": -1.07, "RPBE": -0.95, "range": "0.23 eV, 22% of their mean size (0.20 eV without RPBE)", "signs": "agree"}, "rates": {"about": "By transition-state theory, at kT/h over the highest in free energy of the top and the two sides, with no tunnelling, diffusion or count of equivalent paths. Where two fragments meet, a constant is per site, and is to be multiplied by both coverages. The adsorbate's atoms vibrate harmonically on a rigid slab, with imaginary modes and those under 50 cm⁻¹ raised to that, which understates the entropy of what is loosely bound.", "°C": [200, 300, 400], "forward": {"rev-vdW-DF2_zero_point_change_to_the_top_eV": -0.18, "rev-vdW-DF2_prefactor_over_the_top_at_300_°C_per_s": "6.3e+12", "log10_rate_constant_per_s": {"rev-vdW-DF2": [-6.3, -2.8, -0.4], "r²SCAN+rVV10": [-8.1, -4.3, -1.7], "optB88-vdW": [-5.7, -2.3, 0.0], "RPBE": [-6.7, -3.2, -0.7], "range": [2.4, 2.0, 1.7], "range_without_RPBE": [2.4, 2.0, 1.7]}}, "backward": {"rev-vdW-DF2_zero_point_change_to_the_top_eV": -0.04, "rev-vdW-DF2_prefactor_over_the_top_at_300_°C_per_s": "4.5e+12", "log10_rate_constant_per_s": {"rev-vdW-DF2": [-18.3, -12.9, -9.0], "r²SCAN+rVV10": [-22.3, -16.1, -11.8], "optB88-vdW": [-18.7, -13.2, -9.3], "RPBE": [-18.5, -13.0, -9.2], "range": [4.0, 3.2, 2.8], "range_without_RPBE": [4.0, 3.2, 2.8]}}, "from_the_gas": {"about": "Of an ideal gas that is trapped at every collision, and then either leaves or takes this step, on 15 sites a nm².", "collisions_per_site_and_s_at_10_Pa": [14000.0, 13000.0, 12000.0], "log10_chance_per_collision": {"rev-vdW-DF2": [-11.8, -10.2, -9.1], "r²SCAN+rVV10": [-12.4, -10.7, -9.5], "optB88-vdW": [-11.0, -9.6, -8.5], "RPBE": [-17.4, -14.9, -13.0], "range": [6.4, 5.3, 4.5], "range_without_RPBE": [1.4, 1.1, 1.0]}}}, "in_rev-vdW-DF2": {"apart": {"CH3NH2*": "N to 1 Al", "CH3*": "C to 1 Al", "NH2*": "N to 2 Al"}, "along_the_path": {"before": {"eV_against_the_top_on_the_structures_mesh": -1.96, "parting_C1–N5_Å": 1.49, "bonded": "N to 1 Al"}, "top": {"eV_against_the_top_on_the_structures_mesh": 0.0, "parting_C1–N5_Å": 2.21, "bonded": "N to 1 Al"}, "after": {"eV_against_the_top_on_the_structures_mesh": -2.22, "parting_C1–N5_Å": 3.38, "bonded": "C to 1 Al; N to 1 Al"}}, "at_the_top": {"bonds_to_the_slab_Å": {"N5–Al(s)": [1.92]}, "own_bonds_Å": {"C1–H2": 1.09, "C1–H3": 1.08, "C1–H4": 1.09, "N5–H6": 1.02, "N5–H7": 1.02}, "bader_charge_e": -0.62, "bader_charges_e": {"C1": -0.19, "H2": 0.03, "H3": 0.05, "H4": 0.05, "N5": -1.26, "H6": 0.35, "H7": 0.35}, "work_function_eV": {"clean": 4.06, "with_it": 3.69}, "largest_move_of_a_slab_atom_Å": 0.47, "wavenumbers_cm-1": "531i 103 117 145 168 269 433 453 627 656 671 753 830 1302 1366 1488 2963 3122 3195 3346 3453", "structure_Å": "C1 0.00 0.00 2.41; H2 0.16 -0.95 1.91; H3 -0.37 0.89 1.92; H4 0.43 0.11 3.41; N5 -2.11 -0.63 2.27; H6 -2.15 -1.46 2.87; H7 -2.65 0.12 2.70; Al(s) -2.16 -0.92 0.37"}}, "notes": ["No barrier was sought between the gas and its adsorbed state."], "run_times": ["a search for a fragment's poses with the learned potential PET-MAD (95 atoms): 267 s on 16 vCPUs (AMD EPYC).", "a search for a step's saddles with the learned potential PET-MAD (95 atoms): 2,259 s on 16 vCPUs (AMD EPYC).", "rev-vdW-DF2 search for a saddle and its ends in our DFT code, with the learned potential PET-MAD choosing the steps, 2 runs (95 atoms): 1,305 to 1,659 s each on 16 vCPUs (AMD EPYC).", "rev-vdW-DF2 relaxation of a slab in our DFT code (88 atoms): 45 s on 16 vCPUs (AMD EPYC).", "rev-vdW-DF2 single point on a slab in our DFT code, with a search for lower electronic states, 3 runs (88 to 95 atoms): 29 to 387 s each on 16 vCPUs (AMD EPYC).", "r²SCAN+rVV10 single point on a slab in our DFT code, with a search for lower electronic states, 2 runs (88 to 95 atoms): 112 to 193 s each on 16 vCPUs (AMD EPYC).", "optB88-vdW single point on a slab in our DFT code, with a search for lower electronic states, 2 runs (88 to 95 atoms): 32 to 58 s each on 16 vCPUs (AMD EPYC).", "RPBE single point on a slab in our DFT code, with a search for lower electronic states, 2 runs (88 to 95 atoms): 34 to 41 s each on 16 vCPUs (AMD EPYC).", "searches for saddles and their ends with a learned potential, and not DFT (95 atoms): 33 s on one shared H100.", "rev-vdW-DF2 force constants of an adsorbate by finite differences in our DFT code, 2 runs (95 atoms): 489 to 687 s each on 16 vCPUs (AMD EPYC)."]}